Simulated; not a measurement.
{"formula": "La5PdCu2", "space_group": "I4/mcm", "property": "magnetic ground state among collinear orders", "method": {"name": "r²SCAN", "program": "dft", "known_error": "On metals with no moment on V to Ni or in an f shell in our tests, it told rightly whether a magnet has a net moment or is an antiferromagnet in 4 of 7, gave moments to 7 of 18 that have no magnetic order, and made weak magnets' moments several times too large. Its competing phases and elements may have used any of our builds. Put on one zero, their energies agreed within 0.13 meV per atom in nine of ten, but about one magnetic run in fifty ended in another state."}, "notes": ["The moments are spins alone, and a site's is that within a sphere whose radius is about 0.4 of its atom's shortest bond.", "A label such as La2 counts that element's sites, in the structure's order."], "caution": "Some of these results are doubtful; see the notes after them.", "values": {"magnetic_order": "antiferromagnetic", "kind_of_order_is_decided_in_this_method": true, "net_moment_μB_per_formula_unit": 0.0, "site_moments_μB": {"La2": [0.03, -0.03]}, "list_of_orders": [{"order": "the ground state's order (spins opposed in none of the La2–La2 pairs at 3.55 Å, none at 3.67 Å, all at 3.88 Å, none at 4.85 Å and none at 5.49 Å)", "energy_meV_per_magnetic_atom": -5.5}, {"order": "spins opposed in none of the La2–La2 pairs at 3.55 Å, none at 3.67 Å, all at 3.88 Å, all at 4.85 Å and none at 5.49 Å", "energy_meV_per_magnetic_atom": -4.6}, {"order": "parallel spins", "energy_meV_per_magnetic_atom": 0}, {"order": "spins opposed in none of the La2–La2 pairs at 3.55 Å, none at 3.67 Å, all at 4.85 Å and all at 5.49 Å", "energy_meV_per_magnetic_atom": 0.2}, {"order": "spins opposed in all of the La2–La2 pairs at 3.55 Å, none at 3.67 Å, half at 3.88 Å, none at 4.85 Å and all at 5.49 Å", "energy_meV_per_magnetic_atom": 0.2}]}, "structure": {"cell": {"a": 7.381, "c": 16.344}, "sites": [["La", "4c", 0, 0, 0], ["La", "16l", 0.1719, 0.6719, 0.1503], ["Pd", "4a", 0, 0, 0.25], ["Cu", "8h", 0.3844, 0.8844, 0]], "relaxed_in": "r²SCAN", "starting_structure": "a calculated one from the Alexandria database"}, "ground_state": {"method": "r²SCAN", "program": "dft", "energy_above_hull_meV_per_atom": 52}, "notes_on_the_results": {"notes": ["By their coarse meshes of k-points, the list's energies can be several meV off.", "Spins are parallel out to 3.64 Å, and opposed in all of the La2–La2 pairs at 3.87 Å and in all at 4.13 Å. Each spin is spread over several atoms or lies between them. The spin density's absolute value adds up to 1.75 μB per formula unit, and the moments within atomic spheres, without their signs, to 0.12. The state that counts as parallel spins has a net moment of 1.86 μB per formula unit. DFT often gives a metal weak moments that the real one lacks, so this one's may not be real.", "This is the lowest state found from 37 collinear starts. The list's distances and energies, per magnetic atom, are from rougher runs with fewer k-points, on the structure relaxed from parallel spins. With the two compared states relaxed and with the full k-points, this state lies 3.8 meV per magnetic atom below parallel spins. The list leaves out the starts that lost their opposed spins, or that were compared only on other k-points, and some higher states. On the structure relaxed from parallel spins, this order lies 2.3 meV per magnetic atom below them with the full k-points, and 2.5 below them with a finer mesh. The atoms that count as magnetic here are 4/5 of the La."]}}